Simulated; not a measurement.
{"formula": "YPdSb", "space_group": "F-43m", "property": "Seebeck coefficient against doping and temperature", "of": {"carriers": "holes"}, "method": {"name": "Boltzmann equation at a constant relaxation time, on HSE06's bands with spin–orbit coupling, as our own script fitted them to its levels and r²SCAN's", "program": "The DFT code and BoltzTraP2 26.3.1", "known_error": "In our tests on 16 doped crystals with gaps under 1 eV in r²SCAN, it missed 66 measured coefficients by 20 μV/K in the median, and nine in ten by under 70."}, "notes": ["BoltzTraP2 interpolated the bands from 154 k-points that symmetry leaves distinct, and misses further points near the edges by about 1 meV.", "In an intermetallic compound of a transition metal, HSE06 can make the gap far too wide.", "The undoped values hang on the gap, and the coefficient above all on the assumption that electrons and holes have the same relaxation time. At 300 K they hold only for a perfect crystal, since a real one's defects can outnumber so few carriers.", "Each mass is that of one parabolic band with as many holes and the same conductivity or Seebeck coefficient. Those are of the holes alone, and count the undoped crystal's own among them.", "While one sign of carrier conducts, the coefficient depends on how the relaxation time changes with energy, and not on its length. The second set of values has scattering in proportion to the density of states, which in doped crystals missed measurements by more, nearly always falling short, and sometimes had the wrong sign.", "Doping only moves the Fermi level in the static crystal's bands, which is crude at 10²¹ per cm³. Phonon drag and polarons are left out, and whether the crystal can be so doped or so heated isn't calculated."], "caution": "Some of these results are doubtful; see the notes after them.", "values": {"net_doping_per_cm3": [1e+18, 1e+19, 1e+20, 1e+21], "seebeck_coefficient_microvolt_per_K": {"300 K": [350, 169, 53, null], "600 K": [139, 238, 104, null], "900 K": [42, 126, 147, null]}, "seebeck_coefficient_with_scattering_by_density_of_states_microvolt_per_K": {"300 K": [293, 117, 22, null], "600 K": [278, 192, 51, null], "900 K": [196, 186, 82, null]}, "conductivity_over_relaxation_time_1e18_per_ohm_m_s": {"300 K": [0.14, 1.3, 11, null], "600 K": [0.43, 1.3, 10, null], "900 K": [1.9, 2.3, 9.7, null]}, "undoped_seebeck_coefficient_microvolt_per_K": {"300 K": 207, "600 K": 71, "900 K": 31}, "undoped_seebeck_coefficient_with_scattering_by_density_of_states_microvolt_per_K": {"300 K": 551, "600 K": 284, "900 K": 197}, "undoped_conductivity_over_relaxation_time_1e18_per_ohm_m_s": {"300 K": 0.0061, "600 K": 0.39, "900 K": 1.9}, "undoped_carriers_of_each_sign_per_cm3": {"300 K": 3.2e+16, "600 K": 2.2e+18, "900 K": 1.2e+19}, "fermi_level_below_the_valence_band_top_eV": {"300 K": [-0.04, 0.04, 0.2, null], "600 K": [-0.09, -0.01, 0.18, null], "900 K": [-0.07, -0.03, 0.15, null]}, "conductivity_mass_in_electron_masses": {"300 K": [0.2, 0.21, 0.27, null], "600 K": [0.23, 0.24, 0.28, null], "900 K": [0.26, 0.26, 0.29, null]}, "seebeck_mass_in_electron_masses": {"300 K": [0.33, 0.34, 0.39, null], "600 K": [0.36, 0.37, 0.41, null], "900 K": [0.4, 0.4, 0.44, null]}, "highest_power_factor_over_relaxation_time_1e10_W_per_m_K2_s": {"300 K": 3.9, "600 K": 12, "900 K": 25}, "doping_at_that_power_factor_per_cm3": {"300 K": 2e+19, "600 K": 6e+20, "900 K": 6e+20}, "seebeck_coefficient_at_that_power_factor_microvolt_per_K": {"300 K": 121, "600 K": 51, "900 K": 74}, "with_a_coefficient_of_at_least_100_microvolt_per_K": {"highest_power_factor_over_relaxation_time_1e10_W_per_m_K2_s": {"600 K": 11, "900 K": 24}, "doping_at_that_power_factor_per_cm3": {"600 K": 7e+19, "900 K": 3e+20}, "seebeck_coefficient_at_that_power_factor_microvolt_per_K": {"600 K": 124, "900 K": 100}}, "gap_of_these_bands_eV": 0.34}, "structure": {"cell": {"a": 6.575}, "sites": [["Y", "4a", 0, 0, 0], ["Pd", "4c", 0.25, 0.25, 0.25], ["Sb", "4b", 0.5, 0.5, 0.5]], "relaxed_in": "r²SCAN", "starting_structure": "a calculated one from the Materials Project"}, "ground_state": {"method": "r²SCAN", "program": "dft", "energy_above_hull_meV_per_atom": 0, "magnetic_order": "none"}, "notes_on_the_results": {"notes": ["The bands are r²SCAN's, corrected by a fit to HSE06's own levels at 57 k-points. Near the edges the fit misses a point that is left out of it by about 4 meV, on average.", "The bands have a gap of 0.34 eV, against a gap of 0.21 eV in r²SCAN with spin–orbit coupling.", "Within 0.3 eV of their top, the valence bands have maxima at Γ (one valley, shared by 2 bands).", "The undoped crystal's own electrons and holes change the coefficient by 10 μV/K or more up to 10¹⁹ per cm³ at 600 K and up to 10¹⁹ at 900 K, and the second set's often at heavier doping and lower temperature too. Those values hang on the gap, and on giving electrons and holes the same relaxation time.", "A null Seebeck coefficient at one doping is where the Fermi level would lie over 0.5 eV beyond the gap, which wasn't calculated.", "The highest power factor is sought among the dopings of 10¹⁷ to 10²¹ per cm³ that give the coefficient the carriers' own sign, and leave the Fermi level within 0.5 eV of the gap. At 600 K it is still rising at one of those limits. At 600 and 900 K its coefficient is under 100 μV/K in size, so the carriers' own conduction of heat would leave a poor thermoelectric.", "The remaining notes are on the crystal's structure and ground state.", "Without spin–orbit coupling, a narrow gap in r²SCAN of a compound of Sb, Te, Hg or Tl can be too wide as well as too narrow."]}, "run_times": {"this_property": ["r²SCAN+SOC single point with band energies, 6 runs (3 atoms, 7×7×7 k-mesh): from 8 s (bands at 6 k-points) to 18 s (bands at 76 k-points) on 4 vCPUs (AMD EPYC), summing to 64 s.", "Gaussian-process model of a hybrid's correction to the bands, 3 runs: 1 s each on 4 vCPUs, summing to 3 s.", "HSE06+SOC single point with band energies, 2 runs (3 atoms, 5×5×5 k-mesh, light settings): 40 s (bands at 27 k-points) and 43 s (bands at 20 k-points) on 16 vCPUs (AMD EPYC).", "BoltzTraP2, band interpolation and Boltzmann transport (3 atoms, 12 bands, 154 irreducible k-points): 15 s on 4 vCPUs (AMD EPYC).", "BoltzTraP2, band interpolation and search for valleys (3 atoms, 12 bands, 154 irreducible k-points): 24 s on 4 vCPUs (Intel Xeon).", "Together these used 29 vCPU-minutes."]}}